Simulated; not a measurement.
{"formula": "Co4Si", "space_group": "P-1", "property": "band gap", "method": {"name": "HSE06, without phonons or spin–orbit coupling", "program": "dft", "known_error": "In our tests HSE06 closed several narrow gaps, of up to 0.3 eV, and an optical one of 0.75 eV. A zero can also be false where the real crystal has a lower symmetry."}, "notes": ["The remaining notes are on the crystal's structure and ground state.", "r²SCAN puts the magnetic metals Cr, Fe and Co too low in energy beside many of their compounds, so one that has been made can seem unstable, most of all where that element is among its competing phases.", "r²SCAN can give a metal moments that are too large, or that the real one lacks, and can choose the wrong order."], "values": {"band_gap_eV": 0.0}, "structure": {"cell": {"a": 4.305, "b": 6.491, "c": 8.39, "alpha": 104.85, "beta": 90.12, "gamma": 109.36}, "sites": [["Co", "2i", 0.004, 0.349, 0.374], ["Co", "2i", 0.0875, 0.8554, 0.1241], ["Co", "2i", 0.1135, 0.5452, 0.8751], ["Co", "2i", 0.195, 0.0522, 0.6206], ["Co", "2i", 0.2192, 0.7524, 0.3776], ["Co", "2i", 0.2916, 0.2592, 0.1215], ["Co", "2i", 0.3131, 0.95, 0.8768], ["Co", "2i", 0.389, 0.4473, 0.6245], ["Si", "2i", 0.402, 0.1534, 0.3665], ["Si", "2i", 0.4874, 0.6583, 0.1281]], "relaxed_in": "r²SCAN", "starting_structure": "a calculated one from the Alexandria database"}, "ground_state": {"method": "r²SCAN", "program": "dft", "energy_above_hull_meV_per_atom": 73, "band_gap_eV": 0.0, "magnetic_order": "ferromagnetic"}, "notes_on_the_results": {"notes": ["Neither spin has a gap at the Fermi level in HSE06.", "HSE06's result is from a start with a U on the d or f orbitals (but none in the result), which ends 26 meV per atom below the usual start, with no atom moved."]}, "run_times": {"this_property": ["HSE06 single point with band energies, 2 runs (20 atoms, 84 k-points, bands at 14 k-points, spin-polarised): 4.5 to 7.0 min each on 16 vCPUs (AMD EPYC).", "HSE06 single point (20 atoms, 84 k-points, spin-polarised): 4.5 min on 16 vCPUs (AMD EPYC).", "Together these used 4.3 vCPU-hours."]}}